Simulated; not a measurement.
{"fragment": "Si2H6", "formula": "Si2H6", "covered_by": "Cl*, 7 in the cell, or 7.2 a nm²", "face": "CsCl-type RuSi(110)", "about": "Part of a network of reactions for the thermal atomic layer deposition of RuSi on itself. The slab was cut from the crystal at rev-vdW-DF2's lattice (a = 2.931 Å), and is 6.3 Å thick, with its lowest 50% of atoms held and Ru and Si outermost. In rev-vdW-DF2 it had the lowest surface energy of 8 endings of 5 low-index faces that aren't polar, each in its smallest cell, at chemical potentials midway between those of the film's equilibria with its two neighbouring solids. In rev-vdW-DF2's tests of this slab with Cl, CO and an adatom, a finer k-mesh than the energies' moved an energy of adsorption by up to 0.03 eV (1.5%), a wider cell (where the site was the same) by 0.02 eV (1.1%), and more held layers by 0.04 eV (2.2%), where the percentages are of those energies' mean size. The film is taken to be this form of the crystal, though it may grow in another, or be amorphous.", "method": "Plane-wave PAW DFT in our DFT code. rev-vdW-DF2 made the structures and vibrations, from starts that learned potentials proposed, and r²SCAN+rVV10, optB88-vdW and RPBE are single points on those structures. optB88-vdW is close kin to rev-vdW-DF2, so their agreement shows little. RPBE has no dispersion, so it binds large fragments too weakly, to the slab and to each other. A star marks what is adsorbed. Energies are electronic, with no zero-point energy unless they say so. PET-MAD ran with D3 dispersion. The slab is Ru32Si32, with its lowest 32 atoms held, in a cell of 0.97 nm² by 25 Å, with a dipole correction. Its k-mesh is 2×2 shifted for structures and 3×3 for energies, which are extrapolated from a Gaussian smearing of 0.2 eV. Each energy had a search for lower electronic states. rev-vdW-DF2's also tested for a magnet, and the other methods have spin only where it found one. In a bond or a structure the slab's atoms are marked (s) and the layer's (l), and z is from the slab's highest atom under the layer alone. Atoms count as bonded within 1.22 times the sum of their covalent radii plus 0.1 Å, and hollows of different stacking aren't told apart. Wavenumbers are with the slab held still, so by the reduced mass the stretch of a bond to one of its atoms is too low, by up to about half where that atom is much the lighter. The layer is held still too, so the stretch of a heavy atom's bond to one of its light atoms can be several times too low. The layer's copies are spectators, and whatever the equation names is added to them. Every structure has that same count, which stay whole on the slab but are arranged anew, and its energy is taken against the layer alone, as its own search arranged it, which needn't be the lowest way. What is added can squeeze the spectators into the rest of a small cell, which can cost more than on a wide face at this coverage. Only a metal atom that is added, bare or in a complex, may bond to spectators, and not if one of its ligands is their like. Any other bond to one counts as another species, and so as another step. Whether such a layer would form, or last at a process's temperature, isn't tested here.", "the_layer_alone_in_rev-vdW-DF2": {"copies_by_their_bonds": {"Cl to 1 Ru and 1 Si": 4, "Cl to 1 Ru": 1, "Cl to 2 Ru and 1 Si": 1, "Cl to 1 Si": 1}}, "known_errors": ["Against 9 binding energies of H, O and small molecules on Ru, Rh and Ir, derived from measurements, the mean absolute error was 0.33 eV (29% of the mean size) in rev-vdW-DF2, 0.49 (43%) in r²SCAN+rVV10, 0.33 (29%) in optB88-vdW and 0.29 (25%) in RPBE. In rev-vdW-DF2, all of them were too strong. RPBE's error is mostly that of NH₃ and two alkanes, which it binds too weakly or not at all. In rev-vdW-DF2, 7 differences between them of over 0.2 eV (0.61 on average) were 25% off, and 100% had the right sign. So rev-vdW-DF2 missed our pass mark (0.2 eV and 25%, with differences under 50% off and 85% right in sign). Trends between faces are barely tested. No measured case had a halogen, a precursor or a large ligand, or was on Mo or a compound.", "That check is of clean faces. Among spectators only two values were checked, water's binding among O on Ru and CO's barrier to burning among O on Rh (with 0.44 of a layer, against the measured 0.5), and the mean absolute error was 0.18 eV (20% of the mean size) in rev-vdW-DF2, 0.33 (37%) in r²SCAN+rVV10, 0.18 (21%) in optB88-vdW and 0.27 (30%) in RPBE. These are too few for a pass.", "A lower arrangement may exist. A fragment that is no step's reactant has seldom had such a start.", "Of 161 random states and tops on covered faces, a search twice as long from another seed found one lower by over 0.1 eV for 29 (18%), by 1.12 eV at most, and only a higher one for 25. It found one for 1 of the 2 that had none.", "In 14 random cases with no spin in the narrower cells, VASP's r²SCAN+rVV10 gave the saddles' heights over their two ends within 0.008 eV of this program's on average (1.0% of their mean size), and 0.04 eV at worst."], "search": "The learned potential PET-MAD relaxed 112 starts, and then 64 changes to the lowest. The starts brought the free molecule down onto the layer or into a hole in it, or took its poses from the clean face, so a lower form may lie behind a barrier. Some were set aside, as it broke up (5 starts); a spectator rose out of contact with the slab (1 start). Another learned potential relaxed the lowest again. DFT relaxed 6 of the proposed structures.", "reaction": "Si2H6(g) → Si2H6*", "its_energy_eV": {"covered": {"rev-vdW-DF2": -1.81, "r²SCAN+rVV10": -1.86, "optB88-vdW": -1.69, "RPBE": -0.35, "range": "1.51 eV, 106% of their mean size (0.17 eV without RPBE)", "signs": "agree"}}, "in_rev-vdW-DF2": {"bonded": "Si to 2 Ru and 1 Si (×2); H to 1 Ru (×4)", "bonded_on_the_clean_face": "Si to 2 Ru (×2); H to 1 Ru (×2)", "bonds_to_the_slab_Å": {"Si1–Si(s)": [2.42], "Si1–Ru(s)": [2.49, 2.49], "H2–Ru(s)": [1.68], "H3–Ru(s)": [1.68], "Si5–Si(s)": [2.42], "Si5–Ru(s)": [2.49, 2.49], "H6–Ru(s)": [1.68], "H8–Ru(s)": [1.68]}, "own_bonds_Å": {"Si1–H2": 1.79, "Si1–H3": 1.79, "Si1–H4": 1.49, "Si1–Si5": 2.6, "Si5–H6": 1.79, "Si5–H7": 1.49, "Si5–H8": 1.79}, "bader_charge_e": 0.33, "bader_charges_e": {"Si1": 1.37, "H2": -0.32, "H3": -0.32, "H4": -0.56, "Si5": 1.37, "H6": -0.32, "H7": -0.56, "H8": -0.32}, "work_function_eV": {"the_layer_alone": 5.92, "with_it": 5.52}, "wavenumbers_cm-1": "176 184 197 241 312 334 495 497 520 521 529 581 598 599 877 897 927 932 1771 1773 1779 1779 2159 2162", "to_the_nearest_spectators_Å": ["H8–Cl(l) 2.88", "H2–Cl(l) 2.88", "H3–Cl(l) 2.88"], "structure_Å": "Si1 0.00 0.00 1.23; H2 -0.08 1.78 1.09; H3 -1.71 -0.52 1.09; H4 -0.24 0.17 2.69; Si5 2.12 -1.50 1.23; H6 3.83 -0.98 1.09; H7 2.36 -1.67 2.69; H8 2.20 -3.28 1.09; Si(s) 1.06 -0.75 -0.80; Ru(s) 0.14 1.70 -0.58; Ru(s) -1.56 -0.70 -0.58; Ru(s) 1.98 -3.20 -0.58; Ru(s) 3.68 -0.80 -0.58; Cl(l) 1.15 -5.90 1.71; Cl(l) 0.97 4.40 1.71; Cl(l) -3.82 -2.38 1.71"}, "doubts": ["Some of these results are doubtful; see the notes after them."], "notes_on_the_results": {"doubts": ["Si2H6*, with the layer, moves an atom of the slab by about 0.78 Å, so it doesn't simply lie on the face as that was cut.", "On PET-MAD 32 of 40 starts of Si2H6* on the clean face broke up, so it may split as it lands. Its state is only the lowest that stayed whole."]}, "run_times": ["a search for a fragment's layers with the learned potential PET-MAD (80 atoms): 1,948 s on 16 vCPUs (AMD EPYC).", "anneals by molecular dynamics, and relaxations with a learned potential, and not DFT (71 atoms): 162 s on one shared H100.", "relaxations with a learned potential, and not DFT, 2 runs (71 to 79 atoms): 2 s each on one shared H100.", "rev-vdW-DF2 relaxation of a slab in our DFT code, 11 runs (71 to 79 atoms): 51 to 535 s each on 16 vCPUs (AMD EPYC, Intel Xeon).", "rev-vdW-DF2 single point on a slab in our DFT code, with a search for lower electronic states, 5 runs (71 to 79 atoms): 20 to 295 s each on 16 vCPUs (AMD EPYC, Intel Xeon).", "a search for a fragment's poses with the learned potential PET-MAD (72 atoms): 243 s on 16 vCPUs (AMD EPYC).", "a search for a fragment's poses among spectators with the learned potential PET-MAD (79 atoms): 859 s on 16 vCPUs (AMD EPYC).", "r²SCAN+rVV10 single point on a slab in our DFT code, with a search for lower electronic states, 3 runs (71 to 79 atoms): 83 to 220 s each on 16 vCPUs (AMD EPYC, Intel Xeon).", "optB88-vdW single point on a slab in our DFT code, with a search for lower electronic states, 3 runs (71 to 79 atoms): 30 to 45 s each on 16 vCPUs (AMD EPYC).", "RPBE single point on a slab in our DFT code, with a search for lower electronic states, 3 runs (71 to 79 atoms): 22 to 23 s each on 16 vCPUs (AMD EPYC).", "rev-vdW-DF2 force constants of an adsorbate by finite differences in our DFT code, 2 runs (79 atoms): 202 to 309 s each on 16 vCPUs (AMD EPYC, Intel Xeon).", "rev-vdW-DF2 relaxation with a molecule's height held in our DFT code, with the learned potential PET-MAD choosing the steps, 2 runs (79 atoms): 103 to 262 s each on 16 vCPUs (AMD EPYC)."]}